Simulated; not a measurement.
{"film": "amorphous InGaZnO₄ (cooled at 3 K/ps)", "defect": "one added H", "method": "Plane-wave PAW DFT in VASP 6.6.1, with the potentials In_d, Ga_d_GW, Zn, O and H, at 450 eV, in a periodic amorphous cell of about 72 metal atoms, made self-consistent at the one k-point (¼, ¼, ¼). Each run begins with a rough one in PBEsol, which in a charged cell gives a BRMIX warning, as it starts from neutral atoms. Every run is a single point at a structure that r²SCAN relaxed in our DFT code, in a cell that a learned potential had quenched. A defect's structure is a minimum from a search about one site. It needn't be the lowest there, nor its charge the stable one. The cell has one defect for about 100 O, and a uniform background cancels any charge. Its O are matched to the perfect film's by the least movement, which also names any vacant site, and a distance from the defect is from the nearest of that site and its H. r²SCAN and LAK are meta-GGAs, and HSE06 is a screened hybrid. A quadrupole coupling, as NMR sees it, is C_Q = eQV_zz/h, where V_zz is the largest principal value in size of the electric field gradient at the nucleus, with the atoms at rest and no spin. η is that tensor's asymmetry, from 0 to 1, and near 1 the sign of C_Q means little. Q is 2.85783 for ²H, −25.58 for ¹⁷O, 772 for ¹¹⁵In, 107 for ⁷¹Ga and 122 for ⁶⁷Zn, in mb (Pyykkö, Mol. Phys. 116, 1328, 2018), the last good to 8%. The cores are frozen, so their polarisation is left out. The atoms described are any H, any hydroxyl's O, the nearest metal to any H on metal and, where electrons are trapped, the nearby metal or pair of metals whose spheres gain most s electrons in r²SCAN. Beside an H, those must also match the metals that hold the electrons in our DFT code. If that leaves no O or no metal, the most changed one is added, which is that within 4 Å whose 1s level the defect moves most, up or down. In, Ga and Zn count as bonded to O within 2.65, 2.35 and 2.5 Å, and to H within 2.45, 2.2 and 2.25, and H to O within 1.3.", "film's_making": "The film is modelled by 8 cubic, periodic and stoichiometric cells of 168 atoms, with no surface and no hydrogen of their own. A learned potential cooled each from a melt, at 3 K/ps from 1,900 to 700 K, at no pressure. r²SCAN relaxed the cells to zero pressure, though a cube keeps a shear stress of about 1 GPa, and aged them: it put a vacancy (neutral, and +2) or a proton at each O, or a hydride beside each metal atom, relaxed, undid that and relaxed again, and kept any form that was over 0.04 eV lower with no O–O or metal–metal bond. A wider search can still find lower ones. A sputtered or ALD film isn't made so, and its structure may differ.", "known_errors": "Against PySCF's r²SCAN with all electrons in 11 small molecules, the gradients at In, Ga and Zn were on average 10 to 12% too small with the usual potentials, and 2 to 4% with semicore ones, which free the next s and p shells. With either they were about 4% too small at O, and 3% too large at H. In four cells of amorphous InGaZnO₄, semicore potentials raised In's by 10%, Ga's by 9% and Zn's by 4%. No value here is corrected for that. In five defects' cells with the usual potentials, a cutoff of 600 eV or four k-points moved an element's in r²SCAN by under 1% on average. No larger cell was tried, and no second code has repeated a film.", "lab_check": "Against seven measured couplings of Zn, Ga and O in crystalline oxides and hydroxides, r²SCAN's median miss was 20%, which misses our bar of 15%, LAK's 20% and HSE06's 18%. r²SCAN's were 20 to 26% too small at three Ga, 43% at the one Zn, and up to 17% too large at three O. With semicore potentials, which we tried afterwards, its median miss was 18%. We found none at In or H, or in a film.", "series": "Quadrupole couplings: added H atoms in amorphous InGaZnO₄ (cooled at 3 K/ps)", "cell": {"name": "cell 3, site 111", "atoms_with_no_defect": "In24 Ga24 Zn24 O96", "side_Å": 12.85, "film's_density_g/cm³": 5.88}, "charge": "−1", "hydrogen_is": "H on metal", "atoms_within_4_Å_of_the_defect_or_described_below,_by_their_numbers_in_this_cell,_xyz_in_Å": "H 168: 0.00 0.00 0.00; In 10: -1.22 -0.02 1.33; Zn 55: -0.75 1.07 -1.42; Zn 48: 1.50 -1.29 0.75; O 104: 2.06 -0.01 -0.67; Zn 63: 1.60 1.56 0.43; O 76: -2.34 0.21 -0.64; O 111: 0.11 2.57 -0.25; O 73: 0.77 -2.40 -0.89; O 124: 0.40 -1.02 2.44; O 153: -0.53 1.69 2.47; O 135: -0.06 0.17 -3.05; In 7: 1.63 -1.13 -2.45; O 144: -1.78 -2.38 1.25; O 83: 2.22 0.98 2.13; Ga 44: 0.78 0.68 3.39; In 5: -0.97 -3.40 -0.42; Ga 24: -2.90 -1.12 -1.77; O 117: -3.12 0.01 2.05; Zn 53: -0.17 3.40 1.74; O 142: -1.93 -2.66 -2.11; O 136: -1.54 2.70 -2.41; Zn 51: -0.67 -2.61 2.93", "about_this_form": ["This form came from a search for H on metal, which usually isn't the lowest at this charge: in r²SCAN a hydroxyl beside a metal–metal bond is often lower.", "The film doesn't go back once this defect is undone, so its changes include a lasting rearrangement."], "nuclei": [{"nucleus": "²H of atom 168", "is": "an H on metal", "neighbours_(and_how_many_O_each_metal_has)": "In at 1.80 Å (5 O), Zn at 1.94 Å (4 O), Zn at 2.12 Å (4 O); nearest O at 2.17 and 2.44 Å", "C_Q_MHz": {"r²SCAN": 0.035, "LAK": 0.036, "HSE06": 0.035}, "η": {"r²SCAN": 0.86, "LAK": 0.86, "HSE06": 0.92}}, {"nucleus": "¹⁷O of atom 144", "is": "the most changed O within 4 Å", "neighbours_(and_how_many_O_each_metal_has)": "Zn at 2.03 Å (4 O), In at 2.12 Å (6 O), In at 2.26 Å (6 O), In at 2.42 Å (5 O)", "from_the_defect_Å": 3.22, "in_the_perfect_film": "Zn at 1.94 Å (4 O), In at 2.09 Å (6 O), In at 2.10 Å (5 O)", "moved_from_there_Å": 0.37, "in_the_perfect_film_in_r²SCAN": {"C_Q_MHz": 5.79, "η": 0.47}, "C_Q_MHz": {"r²SCAN": 3.0, "LAK": 2.84, "HSE06": 3.1}, "η": {"r²SCAN": 0.32, "LAK": 0.3, "HSE06": 0.36}}, {"nucleus": "¹¹⁵In of atom 10", "is": "the nearest metal to an H on metal", "neighbours": "O at 2.03, 2.17, 2.20, 2.28 and 2.42 Å; H at 1.80 Å; nearest metal Ga at 2.96 Å", "from_the_defect_Å": 1.8, "in_the_perfect_film": "O at 2.05, 2.09, 2.16, 2.30, 2.36 and 2.42 Å; nearest metal Zn at 3.00 Å", "moved_from_there_Å": 1.07, "in_the_perfect_film_in_r²SCAN": {"C_Q_MHz": 276, "η": 0.85}, "C_Q_MHz": {"r²SCAN": -363, "LAK": -365, "HSE06": -379}, "η": {"r²SCAN": 0.61, "LAK": 0.6, "HSE06": 0.62}}], "other_atoms_within_4_Å": {"columns": "the atom (and its neighbours), its distance from the defect in Å, C_Q in MHz in the perfect film in r²SCAN, the same here in r²SCAN, LAK and HSE06, and η here in r²SCAN", "rows": ["Zn 55 (4 O and 1 H, was 4 O) 1.94 25.1 10.9 11.0 11.0 0.42", "Zn 48 (4 O and 1 H, was 4 O) 2.12 25.7 20.9 21.4 21.2 0.57", "O 104 (In2Zn2) 2.17 3.04 3.17 3.01 3.30 0.22", "Zn 63 (4 O) 2.27 -26.3 -21.7 -21.9 -22.5 0.92", "O 76 (In2GaZn, was InGaZn) 2.44 -4.99 3.97 3.80 4.07 0.85", "O 111 (GaZn3, was InGaZn2) 2.59 -3.20 2.78 2.62 2.89 0.70", "O 73 (In3Zn) 2.67 3.52 2.11 1.94 2.27 0.62", "O 124 (InGaZn2) 2.67 2.36 1.80 1.65 1.79 0.73", "O 153 (InGaZn) 3.04 4.28 4.78 4.48 4.90 0.52", "O 135 (InGaZn2) 3.05 -3.47 -3.87 -3.71 -4.03 0.88", "In 7 (6 O) 3.15 -180 -167 -167 -178 0.81", "O 83 (InGaZn) 3.23 3.36 3.29 3.02 3.41 0.11", "Ga 44 (5 O) 3.55 -16.4 12.6 12.7 13.0 0.51", "In 5 (6 O) 3.56 -98 142 141 145 0.95", "Ga 24 (4 O) 3.58 11.8 17.3 17.1 17.7 0.39", "O 117 (In3) 3.73 3.37 1.70 -1.59 1.77 0.99", "Zn 53 (4 O) 3.82 27.1 -23.5 -23.7 -24.5 0.81", "O 142 (InGaZn) 3.90 5.21 5.07 4.73 5.27 0.52", "O 136 (InGa2Zn) 3.93 -2.88 -3.29 -3.14 -3.43 0.65", "Zn 51 (4 O) 3.98 -15.0 13.8 14.1 14.1 0.84"]}, "run_times": ["r²SCAN ground state, with core levels and field gradients, in VASP, 2 runs (168 to 169 atoms): 649 to 847 s each on 16 vCPUs (AMD EPYC, Intel Xeon).", "LAK ground state, with core levels and field gradients, in VASP (169 atoms): 671 s on 16 vCPUs (Intel Xeon).", "HSE06 ground state, with core levels and field gradients, in VASP (169 atoms): 3,325 s on 16 vCPUs (AMD EPYC)."]}